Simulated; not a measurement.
{"material": "amorphous Si₉₃Al₇ oxynitride with 91% N", "nominal_atomic_percent": {"Al": 2.98, "N": 52.29, "O": 5.17, "Si": 39.57}, "how_its_cells_were_made": "The learned potential PET-MAD-S 1.6 cooled 6 melts of about 101 atoms (starting temperature 3700 to 4200 K) at 82 to 93 K/ps, with its pressure corrected to DFT's, to 45% of their starting temperature, and then to 300 K in a few ps. VASP, in r²SCAN+rVV10 without spin, then relaxed each glass's atoms and volume at 0 K. Springs kept the hot anions from pairing. So fast a quench leaves more disorder than a real glass has, and the composition may really crystallise or unmix.", "cell": "Number 1 of 6. One cell's values scatter about the glass's.", "atoms_in_the_cell": {"Al": 3, "N": 53, "O": 5, "Si": 40}, "structure": {"method": "A learned potential's quench, last relaxed in r²SCAN+rVV10 by our DFT code.", "cubic_cell_side_angstrom": 10.433, "positions_angstrom": {"Al": [[7.0, 4.32, 7.29], [9.78, 5.63, 9.29], [3.98, 0.37, 4.35]], "N": [[6.03, 3.05, 6.38], [4.0, 2.7, 0.38], [8.41, 6.64, 9.94], [0.49, 4.54, 10.36], [8.32, 9.8, 3.33], [6.92, 1.15, 4.76], [8.88, 6.33, 4.46], [7.56, 6.24, 2.05], [4.01, 3.34, 7.99], [8.88, 10.02, 7.98], [1.99, 1.66, 4.02], [6.84, 7.72, 7.82], [1.22, 10.21, 8.38], [0.09, 8.28, 4.19], [1.13, 5.46, 5.72], [2.04, 7.83, 6.33], [0.84, 2.64, 1.55], [6.73, 5.7, 5.94], [3.4, 6.5, 4.08], [6.32, 3.81, 0.85], [6.82, 4.09, 3.61], [2.51, 4.21, 2.92], [10.4, 0.23, 2.41], [9.97, 7.78, 6.86], [4.76, 5.37, 1.85], [4.92, 7.9, 5.65], [5.99, 5.21, 8.6], [5.36, 9.59, 3.86], [1.02, 6.32, 8.68], [5.06, 0.1, 0.97], [0.67, 10.13, 5.85], [3.5, 3.78, 5.3], [9.67, 1.69, 4.6], [9.53, 7.73, 1.8], [10.29, 5.01, 2.96], [3.57, 5.17, 9.79], [0.54, 2.18, 6.72], [7.62, 8.66, 5.6], [2.81, 0.48, 1.78], [7.25, 8.89, 0.45], [4.07, 1.12, 6.12], [3.61, 5.96, 7.01], [2.88, 9.34, 4.32], [6.3, 0.1, 7.31], [3.86, 9.03, 7.81], [9.03, 4.12, 5.49], [4.64, 2.08, 3.2], [8.21, 2.11, 7.26], [9.98, 1.8, 9.32], [1.97, 5.93, 1.33], [2.82, 8.81, 10.37], [7.34, 1.25, 10.03], [7.59, 1.8, 2.33]], "O": [[3.97, 8.15, 2.26], [8.83, 3.38, 0.51], [8.46, 5.15, 8.05], [1.91, 2.3, 9.2], [3.86, 0.75, 8.8]], "Si": [[7.48, 2.58, 0.77], [3.24, 5.79, 2.53], [7.47, 9.24, 7.39], [2.73, 9.61, 8.99], [3.67, 7.7, 6.78], [0.8, 1.26, 5.24], [6.45, 2.35, 3.55], [8.95, 0.97, 3.18], [6.38, 7.31, 6.17], [6.61, 10.33, 0.42], [8.53, 1.16, 8.73], [0.96, 6.71, 7.03], [9.18, 6.3, 2.69], [4.35, 2.81, 6.42], [1.13, 4.42, 1.88], [6.79, 1.56, 6.41], [8.05, 7.53, 0.87], [0.86, 1.49, 8.29], [3.13, 3.0, 3.86], [7.67, 4.98, 4.81], [3.51, 2.34, 9.23], [4.2, 1.45, 1.55], [4.58, 0.06, 7.36], [4.66, 4.32, 0.5], [1.49, 8.86, 5.06], [1.37, 1.2, 2.34], [9.39, 2.57, 6.08], [10.25, 5.1, 4.7], [3.63, 9.39, 1.24], [7.3, 6.32, 8.73], [2.93, 5.44, 5.43], [9.24, 7.85, 5.29], [4.32, 5.03, 8.28], [4.16, 8.22, 3.98], [1.91, 5.63, 10.06], [0.01, 9.48, 7.34], [9.81, 9.07, 2.82], [10.35, 2.94, 0.14], [6.93, 9.84, 4.29], [6.42, 4.98, 2.15]]}}, "density": {"method": "The volume that VASP's r²SCAN+rVV10 gave after the learned potential's quench.", "known_error": "It was 4% from the measured density (root mean square) in 45 oxide glasses and dense films.", "g_per_cm3": 2.96}, "thermal_conductivity": {"method": "Calculated by the harmonic theory of Allen and Feldman, in r²SCAN+rVV10 without spin, by our plane-wave PAW DFT code. That relaxed the cell's atoms again at its volume, to 0.003 eV/Å, and found its force constants by perturbation theory, at 500 eV and Γ. They were interpolated to 4×4×4 wavevectors, with the long-ranged forces of the Born charges. A mode's diffusivity sums its couplings to the others by the heat flux, and we gave that sum's delta function a Gaussian's standard deviation of 1.8 meV, which is four spacings of the lower half of the modes. The modes have Bose–Einstein statistics, and the structure is frozen at every temperature. Anharmonicity, the long free paths of sound waves, any electrons' heat and a film's interfaces are left out.", "known_error": "It usually reads low, and it failed its check on films. For about 55 bulk oxide glasses at room temperature, it gave a median 0.8 of the measured value, and 0.65 to 1.1 for eight in ten. About a quarter of those were measured as diffusivities, which we multiplied by our own heat capacities. For 19 oxide and nitride films the median was 0.8 too, but that range was 0.5 to 1.6, and it predicted the changes between one laboratory's films no better than assuming none. In–Zn and In–Ga–Zn oxides read 0.45 to 0.75, and no oxide of Hf or Zr could be checked. Other temperatures are nearly unchecked, and the cold values can be much lower still, as Si₃N₄'s was at 100 K.", "cautions": ["Some of these results are doubtful; see the notes after them."], "at_300_k_w_per_m_k": 1.39, "along_x_y_and_z_at_300_k_w_per_m_k": [1.5, 1.37, 1.31], "by_temperature_w_per_m_k": {"100 K": 0.488, "150 K": 0.806, "200 K": 1.06, "250 K": 1.25, "300 K": 1.39, "400 K": 1.59, "500 K": 1.71, "600 K": 1.78}, "notes_on_the_results": {"cautions": ["In this cell, halving or doubling the Gaussian changes the value at 100 K by 16%."]}}, "dielectric_response": {"method": "Perturbation theory in r²SCAN+rVV10 by our DFT code, on a shifted 2×2×2 mesh, with the ions' part from the harmonic modes at Γ. One soft mode can dominate that part in a cell.", "known_error": "These weren't themselves checked against measurements. In 356 oxide cells both constants were a median 2% above those of a method in VASP, whose static constant erred by about 25% against measured oxides. That one was 1.6 to 1.8 times too high for five of nine films with much La or Zr, and only 0.4 to 0.6 of the four highest measured constants, those of Nb₂O₅, SrTa₂O₆, LaLuO₃ and a bismuth borate.", "electronic_dielectric_constant": 3.97, "static_dielectric_constant": 8.42, "mean_born_charges_e": {"Al": 2.87, "N": -2.43, "O": -2.1, "Si": 3.27}}, "run_times": ["r²SCAN+rVV10 relaxation, perturbation theory with a field and Allen–Feldman sums in our DFT code (101 atoms): 374 s on 16 vCPUs (AMD EPYC)."]}